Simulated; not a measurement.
{"reaction": "Si(iPr)F3 → SiHF3 + propene", "what": "β-Hydride elimination from iPr in trifluoro(isopropyl)silane, in the gas", "ligands": {"iPr": "isopropyl"}, "about": "Each species is calculated as one uncharged molecule in vacuum, in its lowest form found, whatever its form in a real solid, liquid or vapour. Molecules are chosen to fill series, and some have never been made.", "series": ["β-Hydride elimination from X in SiF3X, in the gas", "β-Hydride elimination from iPr in Si(iPr)Z3, in the gas"], "method": {"program": "Our DFT code, in Gaussian basis sets, with all electrons and scalar relativity (X2C).", "structures": "Shapes, conformers and spins were searched with the learned potential OrbMol-v2. The lowest few of each spin were then relaxed in PBE0-D3(BJ), which also gave the harmonic vibrations. That used x2c-TZVPPall on C and H, and the energies' basis on other atoms.", "energies": "Single points on those structures, each with a search for lower electronic states, in x2c-TZVPPall (quadruple zeta from K on) with added diffuse functions, and with no counterpoise correction. Open shells are unrestricted, and so is a singlet where that lowers it. Each species has the spin that is lowest in ωB97M-V, which is the main method. ωB97M(2) is a double hybrid.", "CCSD(T)": "On restricted Hartree–Fock orbitals, in x2c-TZVPPall, plus MP2's change on going to x2c-QZVPPall with added diffuse functions. Hf to Hg instead have cc-pwCVTZ-PP and cc-pwCVQZ-PP, with core potentials. The valence is correlated, with any shells just under it, and the rest is frozen. It isn't extrapolated to a complete basis.", "ωB97M-V in PySCF": "A repeat in a second code, PySCF, on the same structures, in def2-TZVPPD, which has core potentials beyond Kr and otherwise no relativity.", "thermal_terms": "An ideal gas at 1 bar, of rigid rotors with PBE0-D3(BJ)'s unscaled harmonic vibrations. The entropy of modes under about 100 cm⁻¹ is damped by Grimme's formula. Only one conformer counts, so entropies and free energies of floppy molecules are rough. All the methods share these terms, and the spin–orbit shift.", "charges_and_bond_orders": "Intrinsic charges and spin populations come from our DFT code's own form of intrinsic atomic orbitals, and bond orders are Wiberg–Mayer indices in similar orbitals.", "spin_orbit_coupling": "Only degenerate radicals' first-order lowering is counted, from their PBE0 orbitals, or for a free atom from our DFT code's built-in PBE atom."}, "check_against_measurements": "This kind of step is unchecked, as the check had no such case. On 16 measured enthalpies of reductive elimination (of H2, CH4, SiH4 or a halogen, mostly from groups 13 and 14), ωB97M-V is off by a mean of 11 kJ/mol (3.7%), and passes the marks that were set beforehand.", "check_of_the_search": "Of 139 random reactions that were searched again, with 2.5 times the effort and other random starts, 0 of 263 species and 2 of 32 saddles came out over 4 kJ/mol lower. The largest fall in a barrier was 41 kJ/mol (13%). The reaction enthalpies moved by a mean of 0.1 kJ/mol (0.04%). That leaves out 1 whose repeat hadn't ended.", "products_less_reactants": {"enthalpy_at_298_K_kJ_per_mol": {"ωB97M-V": 130.0, "PBE0-D3(BJ)": 140.0, "r²SCAN-D4": 132.7, "ωB97M(2)": 128.3, "CCSD(T)": 122.4, "ωB97M-V in PySCF": 131.0}, "agreement": "The 6 values agree on its sign. They span 18 kJ/mol, or 14% of ωB97M-V's.", "its_parts_kJ_per_mol": {"ωB97M-V electronic energy": 144.3, "spin–orbit shift": 0.0, "PBE0-D3(BJ) zero-point energy": -15.4, "heating to 298 K": 1.1}, "PBE0-D3(BJ)_entropy_at_298_K_J_per_mol_K": 163, "ωB97M-V_Gibbs_energy_at_1_bar_kJ_per_mol": {"298 K": 81, "500 K": 47, "700 K": 14}, "D3(BJ)_dispersion's_part_of_PBE0's_value_kJ_per_mol": 11.0}, "barrier": {"path": "One step, in the reactant's spin, in which a hydrogen moves from the ligand's β carbon to the centre, through a four-membered ring. No other mechanism was searched, and one may be faster.", "search": "It's the lowest found in 16 tries with the learned potential OrbMol-v2, refined in PBE0-D3(BJ). It was followed downhill to both sides in PBE0-D3(BJ) too.", "check_against_measurements": "This reaction counts as unchecked, as the check had too few cases like it. A check on 9 measured activation energies (of β-hydride elimination from alkyls of B, Al and Ga, and of the decay of SiH4, Si2H6 and GeH4) missed its marks, as only 5 gave a saddle in PBE0. With ωB97M-V added for such saddles, 9 of the same cases give one, and ωB97M-V is off by a mean of 10 kJ/mol (6.3%), and most on Si2H6, whose saddle lies under its products. Its changes between like molecules are 83% off, and too few are clear for a verdict.", "from_the_separate_reactants_to_the_saddle_without_tunnelling": {"enthalpy_at_298_K_kJ_per_mol": {"ωB97M-V": 346.8, "PBE0-D3(BJ)": 338.3, "r²SCAN-D4": 328.1, "ωB97M(2)": 355.6, "CCSD(T)": 357.9, "ωB97M-V in PySCF": 346.7}, "agreement": "The 6 values agree on its sign. They span 30 kJ/mol, or 9% of ωB97M-V's.", "its_parts_kJ_per_mol": {"ωB97M-V electronic energy": 358.7, "spin–orbit shift": 0.0, "PBE0-D3(BJ) zero-point energy": -10.4, "heating to 298 K": -1.6}, "PBE0-D3(BJ)_entropy_at_298_K_J_per_mol_K": -3, "ωB97M-V_Gibbs_energy_at_1_bar_kJ_per_mol": {"298 K": 348, "500 K": 349, "700 K": 350}, "D3(BJ)_dispersion's_part_of_PBE0's_value_kJ_per_mol": -0.7}, "saddle_in_PBE0-D3(BJ)": {"imaginary_wavenumber_cm⁻¹": 618, "breaking": [{"bond": "C–H", "length_Å": 1.771, "order": 0.19}, {"bond": "Si–C", "length_Å": 2.104, "order": 0.38}], "forming": [{"bond": "Si–H", "length_Å": 1.574, "order": 0.52}], "moving_hydrogen's_intrinsic_charge_e": -0.18, "centre's_intrinsic_charge_e": 1.8, "atoms_Å": "Si 0.000 0.000 0.000; C 0.396 -2.069 -0.666; C -0.907 -1.666 -0.912; C -2.070 -2.111 -0.070; H 1.317 -0.836 0.211; H 0.634 -2.708 0.177; H 1.159 -2.001 -1.431; H -1.123 -1.273 -1.900; H -2.820 -1.326 0.009; H -2.545 -2.990 -0.514; H -1.754 -2.377 0.940; F -0.151 0.015 1.596; F 0.865 0.970 -0.940; F -1.393 0.787 -0.269"}}, "rates": {"method": "Transition-state theory for this one path, with no tunnelling or recrossing. It's capped where the step or its reverse would outrun the collisions of hard spheres 5 Å across. It's the forward rate alone, in the high-pressure limit, so a small molecule at a reactor's pressure can be far slower, and a surface far faster. The rates aren't checked against measurements, and an error of 10 kJ/mol changes one 8-fold at 300 °C. The methods share their entropies, whose error can be tenfold too, and isn't in the spread.", "200 °C": {"log10_of_the_rate_per_s": {"ωB97M-V": -25.5, "PBE0-D3(BJ)": -24.5, "r²SCAN-D4": -23.4, "ωB97M(2)": -26.5, "CCSD(T)": -26.7}, "spread_across_methods_in_powers_of_ten": 3.3, "in_ωB97M-V": {"set_by": "the saddle", "ΔH_kJ_per_mol": 346, "log10_of_the_prefactor_of_exp(−ΔH/RT)_per_s": 12.7}}, "300 °C": {"log10_of_the_rate_per_s": {"ωB97M-V": -18.7, "PBE0-D3(BJ)": -18.0, "r²SCAN-D4": -17.0, "ωB97M(2)": -19.5, "CCSD(T)": -19.8}, "spread_across_methods_in_powers_of_ten": 2.7, "in_ωB97M-V": {"set_by": "the saddle", "ΔH_kJ_per_mol": 345, "log10_of_the_prefactor_of_exp(−ΔH/RT)_per_s": 12.8}}, "400 °C": {"log10_of_the_rate_per_s": {"ωB97M-V": -14.0, "PBE0-D3(BJ)": -13.3, "r²SCAN-D4": -12.5, "ωB97M(2)": -14.7, "CCSD(T)": -14.9}, "spread_across_methods_in_powers_of_ten": 2.3, "in_ωB97M-V": {"set_by": "the saddle", "ΔH_kJ_per_mol": 345, "log10_of_the_prefactor_of_exp(−ΔH/RT)_per_s": 12.8}}}, "species": [{"species": "Si(iPr)F3", "name": "trifluoro(isopropyl)silane", "formula": "C3H7F3Si", "spin": "singlet", "starts_relaxed": {"by the learned potential": 16, "by DFT, until clearly higher": 1}, "in_PBE0-D3(BJ)": {"bonds_to_the_centre": [{"ligand": "iPr", "count": 1, "distances_Å": {"Si–C": 1.842}, "bond_order": 0.83, "relaxed_force_constant_N_per_m": 311, "ligand's_intrinsic_charge_e": -0.27}, {"ligand": "F", "count": 3, "distances_Å": {"Si–F": 1.582}, "bond_order": 0.68, "relaxed_force_constant_N_per_m": 558, "ligand's_intrinsic_charge_e": -0.55}], "angles_degrees": {"C–Si–F": [112], "F–Si–F": [107]}, "centre's_charge_e": {"intrinsic": 1.92, "Bader": 3.19}, "dipole_moment_D": 2.62, "highest_filled_level_eV": -9.04, "orbital_gap_eV": 8.74, "zero_point_energy_kJ_per_mol": 271.7, "entropy_at_298_K_J_per_mol_K": 379, "strongest_harmonic_infrared_bands_[cm⁻¹,km/mol]": [[862, 134], [918, 83], [950, 142], [962, 184], [3044, 44]], "atoms_Å": "Si 0.000 0.000 0.000; C 0.969 -2.579 -0.408; C -0.299 -1.734 -0.544; C -1.476 -2.353 0.212; H 1.279 -2.658 0.636; H 0.786 -3.593 -0.773; H 1.804 -2.165 -0.976; H -0.562 -1.669 -1.607; H -2.394 -1.776 0.089; H -1.666 -3.366 -0.151; H -1.264 -2.422 1.281; F 0.394 0.072 1.530; F 1.174 0.682 -0.809; F -1.279 0.909 -0.187"}}, {"species": "SiHF3", "name": "trifluorosilane", "formula": "HF3Si", "spin": "singlet", "starts_relaxed": {"by the learned potential": 16, "by DFT, until clearly higher": 3}, "in_PBE0-D3(BJ)": {"bonds_to_the_centre": [{"ligand": "H", "count": 1, "distances_Å": {"Si–H": 1.46}, "bond_order": 0.88, "relaxed_force_constant_N_per_m": 318, "ligand's_intrinsic_charge_e": -0.18}, {"ligand": "F", "count": 3, "distances_Å": {"Si–F": 1.573}, "bond_order": 0.69, "relaxed_force_constant_N_per_m": 591, "ligand's_intrinsic_charge_e": -0.55}], "angles_degrees": {"F–Si–F": [108], "F–Si–H": [111]}, "centre's_charge_e": {"intrinsic": 1.83, "Bader": 3.2}, "dipole_moment_D": 1.34, "highest_filled_level_eV": -11.26, "orbital_gap_eV": 11.25, "zero_point_energy_kJ_per_mol": 47.0, "entropy_at_298_K_J_per_mol_K": 278, "strongest_harmonic_infrared_bands_[cm⁻¹,km/mol]": [[414, 66], [828, 40], [849, 79], [992, 492], [2356, 57]], "atoms_Å": "Si 0.000 0.000 0.000; H 1.068 -0.788 -0.609; F 0.428 1.508 0.130; F -0.339 -0.542 1.437; F -1.306 -0.068 -0.873"}}, {"species": "propene", "name": "propene", "formula": "C3H6", "smiles": "C=CC", "spin": "singlet"}], "run_times": ["search over shapes, conformers and spins, with the learned potential OrbMol-v2, 3 runs (5 to 14 atoms): 10 to 35 s each on 4 vCPUs (AMD EPYC).", "PBE0-D3(BJ) relaxations and vibrations, in our DFT code, 3 runs (5 to 14 atoms): 12 to 110 s each on 4 vCPUs (AMD EPYC).", "single points in four functionals, with PBE0's charges and bond orders, in our DFT code, 4 runs (5 to 14 atoms): 15 to 110 s each on 4 vCPUs (AMD EPYC).", "CCSD(T) in a triple-zeta basis, and MP2 in a quadruple-zeta one, in our DFT code, 2 runs (14 atoms): 112 s each on 16 vCPUs (AMD EPYC, Intel Xeon).", "CCSD(T) in a triple-zeta basis, and MP2 in a quadruple-zeta one, in our DFT code (5 atoms): 9 s on 4 vCPUs (AMD EPYC).", "CCSD(T) in a triple-zeta basis, and MP2 in a quadruple-zeta one, in our DFT code (9 atoms): 7 s on 8 vCPUs (AMD EPYC).", "search for the saddle point, with the learned potential OrbMol-v2 (14 atoms): 122 s on 4 vCPUs (AMD EPYC).", "PBE0-D3(BJ) saddle search and vibrations, in our DFT code (14 atoms): 307 s on 4 vCPUs (AMD EPYC)."]}